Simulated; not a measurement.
{"step": "Si–H → H in one of that atom's back bonds", "site": "a dangling bond on Si, backed by three Si (a model of the Pb1 centre)", "place": "1.1 Å into the Si from interface 2, Si(001) under SiO₂", "stack": "SiO₂ on Si(001) (model 2)", "series": ["H that leaves one passivated site, to end in a back bond (at H139, a dangling bond on Si, backed by three Si (a model of the Pb1 centre)) in a stack of SiO₂ on Si(001) (model 2), by the charge", "the step X–H → H in one of that atom's back bonds (X is the site's own atom), at the dangling bonds in a stack of SiO₂ on Si(001) (model 2)"], "model": "The clean cell has 257 atoms and is 12.2 × 12.2 Å in the plane. It repeats 18 Å of Si and 12 Å of amorphous SiO₂, with no vacuum. In the plane the Si has r²SCAN's lattice constant (a = 5.444 Å). The film is one small, fully bonded network of about 2.2 g/cm³, which stands in for the glass. The channel's atoms with one, two and three bonds to O number 5, 4 and 3 at interface 1, and 3, 4 and 5 at interface 2. The cell is one of 48 networks that were annealed by switching bonds under a model of springs, with six H atoms on chosen sorts of site. The learned potential PET-MAD relaxed the lowest, and r²SCAN chose among eight for a low energy, a clean gap, a small field in the channel and a usual density. The cell was aged until 47 anneals and pushes with PET-MAD proposed nothing that r²SCAN put 0.01 eV lower. r²SCAN then relaxed its atoms and its period. A real interface has many local structures, and this is only one.", "method": "Plane-wave PAW DFT in our DFT code, with waves that fade out about a cutoff of 510 eV and end at 561, the one k-point (¼, ¼, ¼) and 0.01 eV of Gaussian smearing. A model of springs sketched routes for this step, with its possible partners and the sides from which they meet. PET-MAD and another learned potential followed those, and proposed 5 routes. The meta-GGA r²SCAN took a single point at each one's top, and relaxed the ends of each, with all atoms free in a fixed lattice. It ran a climbing-image nudged elastic band of five inner images on 2 of them, and the one with about the lowest top is given, with a preference for the named bonds and for low ends. The screened hybrid HSE06 then relaxed that route's ends and band again. The values in the double range-separated hybrid HISS are single points on HSE06's structures. The values in the GGA RPBE are single points on r²SCAN's structures. The periodic images of each stage's fitted dipole are removed by this study's own model of layered dielectrics. Every functional's start, top and end were solved with a search for lower electronic states. This is one step at one site of one model, and another mechanism can be lower. The energies have no vibrations, tunnelling or temperature.", "known_errors": "Against 10 measured activation energies of H₂'s reaction with dangling bonds and of the H's loss, with zero-point terms, HSE06 was 0.35 eV off on average (16% of their size). That missed our marks, but beat predicting no change between like cases. The others' mean misses were: HISS 0.36 eV (17%), r²SCAN 0.39 eV (18%). At the Si and Ge of a channel, its barriers counted from H₂ in the gas were on average 0.33 eV too low (21%), and its energies to free an H atom 0.48 eV too high (18%). Some of the measured barriers count from H₂ dissolved in the oxide, which could move that first error by 0.1 eV (6%) either way. Those are all in Si, SiGe, SiC or SiO₂, and no other material's, passivant's or step's energy was checked. In 162 cases drawn at random, a wider search from another seed found a top over 0.1 eV lower in r²SCAN for 11, by up to 1.05 eV (65% of its barrier). In 124 cases, VASP's r²SCAN barrier on the same structures differed by 0.01 eV on average (0.9%).", "notes": ["In HSE06 and r²SCAN H258 ends on Si6 alone, and not midway in a bond.", "In HSE06 and r²SCAN the program warned that an end may lie above its minimum, which would make the barrier from it too low.", "In HSE06 the path passes a well of at least 0.31 eV, so it is more than one step, and only one of its tops was climbed.", "In r²SCAN the path passes a well of at least 0.36 eV, so it is more than one step, and only one of its tops was climbed.", "In r²SCAN the path dips at least 0.08 eV under its end on that side of the top, so the barrier from that dip is higher."], "conventions": "The reaction energy is the end's less the start's. Each is this route's own local minimum, with the reactants or the products side by side, and their lowest form can lie well under it. Atoms keep their numbers in the clean stack, but for added ones and the site's own H, which follow those, and z runs across the layers. Each near atom is given in one periodic image, so a bond may cross the cell's edge. An IAO charge is an atom's charge in our DFT code's intrinsic atomic orbitals.", "bonds_in_HSE06": {"broken": ["Si6–Si10", "Si10–H258"], "formed": ["Si6–H258"]}, "barrier_eV": {"HSE06": 1.92, "HISS": 2.08, "r²SCAN": 1.85, "RPBE": 1.8}, "reverse_barrier_eV": {"HSE06": 0.46, "HISS": 0.55, "r²SCAN": 0.41, "RPBE": 0.39}, "reaction_energy_eV": {"HSE06": 1.46, "HISS": 1.54, "r²SCAN": 1.44, "RPBE": 1.41}, "agreement_of_the_functionals": {"spread_of_the_barrier": "0.28 eV, or 15% of HSE06's barrier", "all_give_the_reaction_energy_one_sign": true}, "paths": {"HSE06": {"distance_along_it_angstrom": [0.0, 0.94, 1.87, 2.94, 4.08, 4.3, 5.53], "uncorrected_energy_eV": [0.0, 0.38, 1.92, 1.47, 1.78, 1.74, 1.46], "lengths_angstrom": {"Si6–Si10": [2.41, 2.38, 2.84, 3.38, 2.83, 3.0, 3.38], "Si6–H258": [3.29, 2.63, 1.83, 1.53, 1.62, 1.57, 1.53], "Si10–H258": [1.47, 1.47, 1.54, 1.85, 1.67, 1.71, 1.86]}}, "r²SCAN": {"distance_along_it_angstrom": [0.0, 0.98, 1.89, 2.99, 4.53, 4.91, 6.43], "uncorrected_energy_eV": [0.0, 0.41, 1.85, 1.47, 1.36, 1.72, 1.44], "lengths_angstrom": {"Si6–Si10": [2.41, 2.37, 2.85, 3.35, 2.43, 2.68, 3.37], "Si6–H258": [3.3, 2.59, 1.84, 1.53, 1.86, 1.68, 1.54], "Si10–H258": [1.47, 1.47, 1.54, 1.82, 1.55, 1.61, 1.84]}}}, "hydrogen's_vibrations_in_r²SCAN": {"moving_atoms_with_all_others_held": ["H258"], "harmonic_modes_per_cm": {"start": [605, 686, 2246], "top": ["409i", 654, 1923], "end": [733, 746, 1850]}, "zero_point_energy_to_add_eV": {"barrier": {"H": -0.059, "D": -0.042}, "reverse_barrier": {"H": -0.047, "D": -0.033}, "reaction_energy": {"H": -0.013, "D": -0.009}}}, "rates": {"about": "Estimates as (kT/h) exp(−barrier/kT), with any zero-point term above, and with no entropy or tunnelling. They are for atoms that already lie as at that end, so the supply of a reactant isn't in them. A barrier under 0.15 eV has none, nor has a path with no top between its ends, or an end that is held or that lies over a dip. The isotope ratio is from the harmonic partition functions of the modes above. An error of 0.1 eV is a factor of 18 at 125 °C, and of 6 at 400 °C.", "forward at 125 °C": {"log10_per_second": {"HSE06": -10.6, "HISS": -12.7, "r²SCAN": -9.8, "RPBE": -9.1}, "spread_in_decades": 3.6, "rate_over_that_with_D_for_every_moving_H": 1.9}, "forward at 400 °C": {"log10_per_second": {"HSE06": -0.8, "HISS": -2.0, "r²SCAN": -0.3, "RPBE": 0.1}, "spread_in_decades": 2.1, "rate_over_that_with_D_for_every_moving_H": 1.6}, "reverse at 125 °C": {"log10_per_second": {"HSE06": 7.7, "HISS": 6.6, "r²SCAN": 8.3, "RPBE": 8.6}, "spread_in_decades": 2.0, "rate_over_that_with_D_for_every_moving_H": 1.6}, "reverse at 400 °C": {"log10_per_second": {"HSE06": 10.1, "HISS": 9.4, "r²SCAN": 10.4, "RPBE": 10.6}, "spread_in_decades": 1.2, "rate_over_that_with_D_for_every_moving_H": 1.5}}, "electrons_in_HSE06": {"gap of Si, eV": 1.13, "start": {"iao_charges": {"H258": -0.08, "Si10": 0.03, "Si6": 1.45}}, "top": {"iao_charges": {"H258": -0.05, "Si10": -0.11, "Si6": 1.55}, "localised orbitals over the valence edge of Si": [{"eV": -0.15, "spin": "both", "filling": 1.0, "largest_shares": {"Si10": 0.21, "H258": 0.06, "Si6": 0.05, "Si20": 0.04}}]}, "end": {"iao_charges": {"H258": -0.2, "Si10": 0.03, "Si6": 1.67}}}, "ends_in_HSE06": {"start": [{"atom": "H258", "bonds_angstrom": {"Si10": 1.471}}, {"atom": "Si10", "bonds_angstrom": {"H258": 1.471, "Si11": 2.349, "Si20": 2.35, "Si6": 2.413}, "bond_angles_degrees": [103.2, 105.2, 107.9, 111.4, 113.5, 115.3]}, {"atom": "Si6", "bonds_angstrom": {"O138": 1.616, "O137": 1.627, "O227": 1.636, "Si10": 2.413}, "bond_angles_degrees": [100.3, 106.3, 110.0, 111.2, 113.0, 114.9]}], "end": [{"atom": "H258", "bonds_angstrom": {"Si6": 1.533}}, {"atom": "Si10", "bonds_angstrom": {"Si20": 2.354, "Si11": 2.37}, "bond_angles_degrees": [100.5]}, {"atom": "Si6", "bonds_angstrom": {"H258": 1.533, "O138": 1.587, "O137": 1.6, "O227": 1.606}, "bond_angles_degrees": [103.3, 104.6, 108.4, 110.9, 111.5, 118.1]}]}, "near_atoms_in_HSE06_angstrom": {"start": {"H258": [1.39, 0.57, 0.22], "Si10": [0.43, 0.16, 1.26], "Si6": [-1.66, -0.65, 0.38], "O227": [-1.67, -0.95, -1.23], "O178": [-0.79, 2.26, -0.99], "O217": [1.22, 0.97, -2.26], "O185": [2.29, -1.25, -1.03], "O137": [-2.88, 0.33, 0.84], "O138": [-2.12, -2.02, 1.1], "Si125": [0.33, 2.35, -2.18], "Si174": [2.46, -0.1, -2.17], "Si11": [1.33, -1.52, 2.63], "Si20": [0.28, 2.06, 2.63], "Si149": [2.68, -2.74, -0.45], "Si156": [-2.53, -1.52, -2.48], "Si16": [-3.4, 1.25, 2.11], "O193": [3.79, 0.76, -1.83], "Si169": [0.2, 4.05, 1.43], "Si18": [-1.98, -3.0, 2.41], "Si27": [-1.68, 1.6, 3.79], "Si29": [-0.44, -2.13, 3.99], "O223": [-3.5, -2.73, -2.0], "Si22": [3.25, -0.91, 3.86], "O212": [4.45, 1.51, 2.06], "Si21": [2.1, 2.63, 3.99]}, "top, those over 0.1 Å from the start": {"H258": [0.0, 0.0, 0.0], "Si10": [0.87, 0.27, 1.24], "O137": [-2.79, 0.38, 0.85]}, "end, those over 0.1 Å from the start": {"H258": [-0.45, -0.17, 0.57], "Si10": [1.2, 0.41, 1.18], "Si6": [-1.85, -0.73, 0.28], "O227": [-1.83, -1.01, -1.3], "Si156": [-2.63, -1.58, -2.58], "O223": [-3.59, -2.8, -2.11]}}, "other_routes_in_r²SCAN": ["Its end relaxed to the start's bonds, or most of the way.", "Its end relaxed to the start's bonds, or most of the way.", "It came to the given one's energies again."], "run_times": ["r²SCAN relaxation in our DFT code (257 atoms): 65 s on 16 vCPUs (AMD EPYC).", "r²SCAN single point with a search for lower states in our DFT code, 4 runs (257 atoms): 113 to 941 s each on 16 vCPUs (AMD EPYC, Intel Xeon).", "sketches of the reaction's routes from a model of springs: 4 s on 2 vCPUs (AMD EPYC).", "searches for saddles and their ends with a learned potential, and not DFT (257 atoms): 21 s on one shared H100.", "r²SCAN single point in our DFT code, 5 runs (257 atoms): 39 to 119 s each on 16 vCPUs (AMD EPYC, Intel Xeon).", "r²SCAN relaxation of a reaction's end in our DFT code, 11 runs (257 atoms): 62 to 202 s each on 16 vCPUs (AMD EPYC, Intel Xeon).", "search of the reaction's routes with the learned potential PET-MAD (257 atoms): 1,050 s on 16 vCPUs (Intel Xeon).", "r²SCAN elastic band in our DFT code, 2 runs (257 atoms): 722 to 837 s each on 16 vCPUs (Intel Xeon).", "HSE06 relaxation in our DFT code (257 atoms): 22 s on one H200.", "HSE06 single point with a search for lower states in our DFT code (257 atoms): 37 s on one H200.", "HSE06 relaxation of a reaction's end in our DFT code, 2 runs (257 atoms): 400 to 683 s each on 16 vCPUs (AMD EPYC 9755, Intel Xeon).", "HSE06 elastic band in our DFT code (257 atoms): 4,032 s on 32 vCPUs (AMD EPYC 9755).", "HSE06 single point with a search for lower states in our DFT code, 2 runs (257 atoms): 609 to 939 s each on 32 vCPUs (AMD EPYC, Intel Xeon).", "HSE06 single point with a search for lower states in our DFT code (257 atoms): 35 s on one H100.", "HISS single point with a search for lower states in our DFT code (257 atoms): 49 s on one H100.", "HISS single point with a search for lower states in our DFT code (257 atoms): 46 s on one H200.", "HISS single point with a search for lower states in our DFT code, 2 runs (257 atoms): 1,265 to 1,429 s each on 32 vCPUs (AMD EPYC 9755).", "RPBE single point with a search for lower states in our DFT code, 4 runs (257 atoms): 91 to 453 s each on 16 vCPUs (AMD EPYC, Intel Xeon).", "r²SCAN displacements of hydrogen in our DFT code, 3 runs (257 atoms): 146 to 242 s each on 16 vCPUs (AMD EPYC)."]}